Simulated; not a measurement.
{"property": "binding energies and charge levels of a defect pair", "host": "bulk 2H-MoS₂", "formula": "MoS2", "space_group": "P6_3/mmc", "defect": "an interstitial H next to an interstitial H", "symbol": "H_i–H_i", "method": "The defects' values and the gaps are calculated by DFT, and not measured. The main ones are the hybrid HSE06's, with r²SCAN's beside them where those were obtained. The program is the DFT code, a plane-wave PAW code, at 420 eV, with one mean-value k-point in each supercell. In every functional the cell is held at the measured lattice, and the host's sites and the distances between them are r²SCAN's. At each charge r²SCAN relaxed many starts in the small cell (sites, bonds made or broken, spins and random moves), and the best of those in the main cell. HSE06 then relaxed the best few at the charges that might be stable, with further starts where a carrier might settle on one atom. Charged cells have Kumagai and Oba's correction (Phys. Rev. B 89, 195205), by our own code, with the static permittivity. Band edges are the perfect crystal's in the same functional, a hybrid's from a coarse mesh plus r²SCAN's change to a fine one, and they aren't shifted to the measured gap. A hybrid's band edges have the atoms where its own relaxed perfect supercell has them. As a check of the size, r²SCAN's lowest structures were relaxed again in the large cell. There is no spin–orbit coupling, dispersion term or vibrational energy. Each run's spin is collinear and fixed. Open shells with no net spin were tried only on dangling bonds in a covalent crystal, or where some moments had turned over by themselves. Holes on separate anions were mostly tried only with parallel spins, so their net spin is undecided.", "known_error": "Against 60 measured levels of pairs, most of them in Si and none a deep one in an oxide, this method's HSE06 missed by 0.09 eV on average and by at most 0.42, so close levels or spins may be in the wrong order, and 14 of the 60 came out metastable or at or beyond a band's edge. Against 18 measured binding energies HSE06 missed by 0.21 eV on average and by at most 0.74, nearly always binding too strongly. Other functionals' values weren't checked against measurements. Levels in wide-gap oxides and nitrides are probably less sure, since they move with the share of exact exchange. The large cell moved about 95% of r²SCAN's levels and bindings by 0.09 eV or less, though it tends to move a layered host's further. Searching 61 defects again, with three times the random moves, found a lower state in HSE06 for 5 of them, by 0.2 to 0.5 eV, and at 7 of 183 stable charges.", "definitions": "The two parts are nearest neighbours of their kinds of site, and an interstitial lies beside its partner or on an atom beside it. A binding energy is the separate parts' energy less the pair's, so it's positive where they attract. At a fixed charge the parts share it in the cheapest way that their counted states allow, which may leave a hole (h⁺) or an electron (e⁻) to the crystal. At a given Fermi level each has its own stable charge, and electrons come and go at that level. A neutral defect is the lowest of its neutral state and its charged ones with their carriers given to the crystal, at the band's edge or self-trapped. Each charge has the lowest sites, shape and spin that were found for it, so a level may join states on unlike sites. Levels are thermodynamic. Stable charges, structures and unlabelled values are HSE06's. A level at or just beyond an edge is of a localised state, and may lie inside the real gap, above all where HSE06's is too narrow. Another functional's values are for the same charges, from its own valence band, and may lie outside its own gap. They're left out where no such state was obtained in it, or its lowest isn't counted. A state isn't counted if a carrier has over 30% of its weight spread on the far half of the atoms, so shallow, hydrogen-like levels are missing, and such a donor or acceptor shows as charged across the gap. Nor is one in which the host breaks down at an extreme charge, by joining its anions with more holes than the parts bring or by further atoms leaving their sites, though most that have a milder charge's shape do count, as do most pairs with v_O at +2. Such states weren't searched in full. A state's energy is its cell's less the perfect cell's, with its electrons exchanged at the valence band's top and no reservoir for its atoms. Its nearest atoms are in Å from its middle. An atom's moment is the spin in its share of the cell, which can be a neighbour's dangling bond's. A small v is a vacancy.", "notes_with_values_in_HSE06_unless_they_name_another_method": [], "band_gap_eV": {"HSE06": 1.33, "r2SCAN": 1.0}, "binding_energies": {"at_fixed_charge": [{"reaction": "H_i(0) + H_i(0) → H_i–H_i(0)", "binding_eV": {"HSE06": 2.18, "r2SCAN": 2.17, "r2SCAN_in_the_large_cell": 2.18}}], "by_fermi_level_in_HSE06": [{"fermi_level": "the valence band's top", "reaction": "H_i(+1) + H_i(+1) + 2 e⁻ → H_i–H_i(0)", "binding_eV": {"HSE06": 0.38}}, {"fermi_level": "mid-gap", "reaction": "H_i(+1) + H_i(+1) + 2 e⁻ → H_i–H_i(0)", "binding_eV": {"HSE06": 1.7}}, {"fermi_level": "the conduction band's bottom", "reaction": "H_i(-1) + H_i(-1) → H_i–H_i(0) + 2 e⁻", "binding_eV": {"HSE06": 1.82}}], "between_neutral_defects_in_HSE06": {"binding_eV": {"HSE06": 2.18}, "with_their_carriers_in_the_crystal": []}}, "stable_charges_in_HSE06": [0], "charge_transition_levels": [], "parts_alone": {"H_i": {"stable_charges_in_HSE06": [1, 0, -1], "charge_transition_levels": [{"transition": "(+1/0)", "above_valence_band_eV": {"HSE06": 0.9, "r2SCAN": 0.66, "r2SCAN_in_the_large_cell": 0.66}, "below_conduction_band_in_HSE06_eV": 0.42}, {"transition": "(0/-1)", "above_valence_band_eV": {"HSE06": 1.15, "r2SCAN": 0.85, "r2SCAN_in_the_large_cell": 0.83}, "below_conduction_band_in_HSE06_eV": 0.18}]}}, "states": [{"method": "HSE06", "charge": 2, "stable_for_fermi_levels_eV": null, "net_spin_μB": 0, "structure": "One H lies between the sites, with 1 S at 1.36 Å. One H lies between the sites, with 1 S at 1.36 Å. Those two atoms are 2.29 Å apart.", "energy_eV": {"HSE06": -30.012}, "of_which_Kumagai_Oba_correction_eV": 0.51}, {"method": "HSE06", "charge": 1, "stable_for_fermi_levels_eV": null, "net_spin_μB": 1, "structure": "One H lies between the sites, with 1 S at 1.38 Å. One H lies between the sites, with 1 S at 1.36 Å. Those two atoms are 3.04 Å apart. Its largest moments, in μB, are 0.70 on Mo and 0.10 on H.", "energy_eV": {"HSE06": -29.402}, "of_which_Kumagai_Oba_correction_eV": 0.172}, {"method": "HSE06", "charge": 0, "stable_for_fermi_levels_eV": [0.0, 1.33], "net_spin_μB": 0, "structure": "One H lies between the sites, with 1 H at 0.75 Å and 3 S at 2.17 to 2.38 Å. One H lies between the sites, with 1 H at 0.75 Å and 3 S at 2.17 to 2.38 Å. Those two atoms are 0.75 Å apart.", "energy_eV": {"HSE06": -30.704}, "of_which_Kumagai_Oba_correction_eV": 0, "nearest_atoms": ["H -0.32 -0.20 0.03", "H 0.32 0.20 -0.03", "S -1.61 -0.94 1.61", "S 1.61 0.94 -1.61", "S 0.00 1.86 1.60", "S 0.00 -1.86 -1.60", "S 1.62 -0.94 1.60", "S -1.62 0.94 -1.60"]}], "search": {"charges_tried": [-2, -1, 0, 1, 2, 3, 4], "r2SCAN_relaxations_in_the_small_cell": 292, "r2SCAN_relaxations_in_the_main_cell": 33, "HSE06_relaxations": 5}, "host_crystal": {"lattice": "measured (Physical Review B 65, 0921051, 2002), with the atoms relaxed in r²SCAN", "primitive_cell_Å": ["3.1690 0.0000 0.0000", "-1.5845 2.7444 0.0000", "0.0000 0.0000 12.3240"], "atoms_Å": ["Mo 0.0000 1.8296 3.0810", "Mo 1.5845 0.9148 9.2430", "S 0.0000 1.8296 7.6898", "S 1.5845 0.9148 4.6342", "S 1.5845 0.9148 1.5278", "S 0.0000 1.8296 10.7962"], "static_permittivity_in_r2SCAN_xx_yy_zz": [14.9, 14.9, 6.0], "supercells": {"small": {"atoms": 72, "nearest_image_Å": 11}, "main": {"atoms": 120, "nearest_image_Å": 12.7, "matrix": [[4, 0, 0], [0, -1, -1], [3, 5, 0]], "k_point": [0.23, 0.27, 0.25]}, "large": {"atoms": 240, "nearest_image_Å": 17.6}}}, "run_times": ["search of many r²SCAN relaxations, four at a time, in the small cell, 9 runs (73 to 74 atoms): 532 to 2,030 s each on 16 vCPUs (AMD EPYC).", "r²SCAN relaxation, in the main cell, 34 runs: 45 to 290 s each on 8 vCPUs (AMD EPYC, Intel Xeon).", "HSE06 band edges, in the primitive cell (6 atoms): 14 s on 32 vCPUs (AMD EPYC).", "r²SCAN band edges, in the primitive cell, 2 runs (6 atoms): 10 s each on 32 vCPUs (AMD EPYC).", "HSE06 relaxation, in the main cell, 6 runs: 6 to 29 s each on one H100.", "r²SCAN relaxation, in the large cell: 50 s on 32 vCPUs (AMD EPYC).", "r²SCAN relaxation, in the large cell, 2 runs: 5 to 6 s each on one H100.", "HSE06 band edges, in the primitive cell (6 atoms): 107 s on 16 vCPUs (Intel Xeon)."]}